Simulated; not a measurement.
{"formula": "RuSn", "space_group": "Pm-3m", "property": "relaxed structure and formation energy", "method": {"name": "r²SCAN", "program": "dft", "known_error": "On alloys and other crystals with few anions or none in our tests, it missed measured formation enthalpies by 0.05 eV per atom and volumes by 1.5% on average. Its competing phases and elements may have used any of our builds. Put on one zero, their energies agreed within 0.13 meV per atom in nine of ten, but about one magnetic run in fifty ended in another state."}, "notes": ["A learned potential took the relaxation's first steps, and DFT finished it. No distortion of lower symmetry was looked for, except any that an order of spins or orbitals brings, so the crystal may be unstable against one.", "The values with spin–orbit coupling rest on a further run, with no atom moved. All the others leave it out.", "The hull is built from a list of measured and predicted phases of these elements, in the same method. Most of those were relaxed by a learned potential and then loosely by DFT, which in a few left the potential's cell as it was.", "In our tests the cohesive energies of 22 transition metals missed by 0.4 eV per atom on average, and a compound carries its elements' errors in proportion.", "The states at the Fermi level are averaged over about 0.1 eV.", "The formation energy is relative to hcp Ru and grey Sn.", "r²SCAN puts grey tin, the reference for Sn, about 0.1 eV per atom too far below white tin, the metal (against the real difference in Mehl et al., arXiv:2010.07168). So a metal's formation energy can be about 0.1 eV too high for each Sn atom, as our fit to measured intermetallics also finds, with a wide scatter. That changes its energy above the hull only where elemental Sn is a competing phase."], "structure": {"cell": {"a": 3.208}, "sites": [["Ru", "1a", 0, 0, 0], ["Sn", "1b", 0.5, 0.5, 0.5]], "relaxed_in": "r²SCAN", "before_relaxation": {"source": "a calculated one from the Open Quantum Materials Database", "space_group": "Pm-3m", "cell": {"a": 3.238}, "sites": [["Ru", "1a", 0, 0, 0], ["Sn", "1b", 0.5, 0.5, 0.5]]}}, "values": {"formation_energy_eV_per_atom": -0.063, "energy_above_hull_meV_per_atom": 63, "cohesive_energy_eV_per_atom": 4.84, "band_gap_eV": 0.0, "states_at_fermi_level_per_eV_per_atom": 0.17, "unenhanced_sommerfeld_coefficient_mJ_per_K2_per_mol_of_atoms": 0.39, "density_g_per_cm3": 11.05, "volume_Å3_per_atom": 16.51, "magnetic_order": "none", "formation_energy_with_spin_orbit_eV_per_atom": -0.058, "band_gap_with_spin_orbit_eV": 0.0, "states_at_fermi_level_with_spin_orbit_per_eV_per_atom": 0.17, "dimensions_of_bonding": 3, "is_polar": false, "nearest_neighbours_Å": {"Ru–Sn": 2.78}, "neighbours": {"Ru": "8 Sn at 2.78 Å and 6 Ru at 3.21 Å", "Sn": "8 Ru at 2.78 Å and 6 Sn at 3.21 Å"}, "lowest_mixture_of_other_formulas": [{"formula": "Ru2Sn3", "space_group": "P-4c2", "share_of_atoms": 0.833, "formation_energy_eV_per_atom": -0.151, "structure_is_from": "the Materials Project"}, {"formula": "Ru", "share_of_atoms": 0.167}], "energy_above_that_mixture_meV_per_atom": 63}, "notes_on_the_results": {"notes": ["Another structure of this formula, one built by analogy in space group P2_13, lies 27 meV per atom above the crystal.", "The relaxed crystal is itself among the listed phases, one built by analogy with a form of RuSi.", "No lower state came from starting with parallel spins.", "It has no gap, as the valence and conduction bands overlap, by at least 0.58 eV.", "With spin–orbit coupling it has no gap, as the valence and conduction bands overlap by at least 0.55 eV. Without it there is none, as they overlap by at least 0.58 eV. The two overlaps come from different k-points, so a change in them needn't all be the coupling's."]}, "run_times": {"relaxation_and_ground_state": ["The learned potential PET-MAD, first guess at the structure, which DFT may not use (2 atoms): 12 s on 4 vCPUs (AMD EPYC).", "r²SCAN single point, 4 runs (2 atoms): from 4 s (256 k-points, spin-polarised) to 8 s (1,458 k-points, spin-polarised, light settings) on 4 vCPUs, summing to 20 s.", "r²SCAN relaxation, 2 runs (2 atoms, 4 steps): 6 s (2,916 k-points) and 9 s (6,912 k-points) on 4 vCPUs (Intel Xeon 6975P-C).", "r²SCAN single point with band energies, 4 runs (2 atoms, 1,372 k-points): from 3 s (bands at 12 k-points) to 5 s (bands at 672 k-points) on 4 vCPUs, summing to 17 s.", "r²SCAN single point with density of states (2 atoms, 4,394 k-points): 5 s on 4 vCPUs (AMD EPYC 9R45).", "r²SCAN+SOC single point with density of states (2 atoms, 4,394 k-points): 7 s on 4 vCPUs (AMD EPYC 9R45).", "r²SCAN+SOC single point with band energies (2 atoms, 4,394 k-points, bands at 10 k-points): 9 s on 4 vCPUs (Intel Xeon 6975P-C).", "Together these used 5.7 vCPU-minutes."]}}